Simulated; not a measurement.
{"material": "amorphous SiO₂/largely crystalline HfO₂ with an oxide layer of 50% Ce and 50% In", "family": "dipole layers between amorphous silica and largely crystalline hafnia", "design": {"dopant": "Ce", "codopant": "In", "share": 50}, "added_cations_1e14_per_cm2": {"Ce": 3.63, "In": 3.63}, "method": "Learned potentials made this structure. NEP89 quenched the two films, and PET-MAD relaxed them, and then, with every mass set to 25 u, melted the middle of the stack at 5000 K, held it at 3200 K for 4.5 ps, cooled it to 1400 K in 9 ps and then to 100 K, and relaxed it. r²SCAN at 500 eV (PAW, Γ point, dipole correction) then relaxed it for up to 12 steps, towards 0.12 eV/Å. Atoms tagged 0 stayed where the potentials put them, and those tagged 2 moved as one body. The undoped stacks' and crystalline oxides' values were calculated beforehand in the DFT code, with the same PAW files. A threshold shift is the vacuum step of a blank, which is the same stack with a layer of HfO₂, less this stack's.", "check_against_measurements": "This method missed its check: for six elements, differences between mean shifts were 0.32 V off, where 0.25 was allowed and predicting no change gives 0.44. That supports a large change's direction, and not its size. The other quantities are unchecked. No measured shift was compared for Ce. No measured shift was compared for In.", "limits": "There is no silicon channel, gate metal or fixed charge, and the layer was put at the interface by hand. The potentials have no explicit long-range electrostatics. PET-MAD's energies favour large dipoles more than r²SCAN's do, so it probably exaggerates differences between layers. The slab's free faces can set its gap. The melt's height is fixed by an assumed volume for each oxide, which the added thickness mostly repeats.", "note": "This is one small glass. Its step scatters from glass to glass by 0.6 to 1.2 V, depending on the layer, so only the mean of many is a prediction. A state's shares are as the DFT code divides it among the atoms, and another division would give other shares.", "zero_of_the_shifts": "The blank only adds HfO₂ to HfO₂, which should shift nothing, yet its vacuum step lies 0.26 ± 0.05 V from that of the stack with no layer, for an unknown cause. So the zero of these shifts is unsure by about that much, and those from the blank were mostly more negative than the measured ones.", "threshold_shift_of_all_cells_V": {"mean": -0.339, "standard_error": 0.061, "cells": 121, "mean_from_the_stack_with_no_layer": -0.083}, "r2SCAN": {"vacuum_step_hafnia_less_silica_eV": -1.032, "slab_gap_eV": 0.997, "highest_filled_state_shares": {"O": 0.95, "Si": 0.0, "Hf": 0.05, "Ce": 0.01, "In": 0.0}, "lowest_empty_state_shares": {"O": 0.03, "Si": 0.0, "Hf": 0.0, "Ce": 0.97, "In": 0.0}, "threshold_shift_V": -0.234, "largest_force_left_eV_per_angstrom": 0.074, "dopants": {"Ce": {"effective_coordination_number": 4.62, "oxygen_bond_angstrom": 2.208, "share_of_its_oxygens_on_Si": 0.18, "share_of_its_oxygens_on_Hf": 0.76}, "In": {"effective_coordination_number": 5.0, "oxygen_bond_angstrom": 2.143, "share_of_its_oxygens_on_Si": 0.53, "share_of_its_oxygens_on_Hf": 0.47}}, "Si_O_Si_bridges": 41, "oxygens_on_one_Si": 14, "O_O_bonds": 0}, "structure_from_the_learned_potentials": {"cell_angstrom": [10.5, 10.5, 29.0], "elements": "O O Si O O O O O O Si Si O Si Si Si O O O Si O O O Si O O O Si Si O O Si O O O Si O Si O O Si O O O O O Si O Si O Si Si O O Si Si Si O O O O O Si O O O O Si Si O O O O Hf O O Hf Hf O O Hf O O O Hf O O O O O O O O O Hf O O O Hf Hf O O Hf O Hf O O Hf O Hf O Hf O O O Hf O Hf Hf O O O O O Hf Hf O Hf Hf Hf Hf O O O O O O Hf O O O O Hf O O O O O Ce In Ce In Ce O O O O O O O O O O In In O Ce", "tags": "0111101110000010111110111110000101101110001000100110001101101110110101012112212111112221121122221122211112222121211112222211211211111122112222221111111111111111111111", "positions_angstrom": [[4.499, 5.243, 7.974], [1.918, 2.82, 9.753], [5.419, 4.142, 11.799], [5.759, 9.32, 13.952], [9.834, 8.086, 11.594], [5.368, 9.921, 7.803], [6.719, 4.664, 12.708], [9.419, 8.18, 14.184], [2.909, 8.831, 12.097], [0.792, 3.009, 8.624], [7.914, 2.068, 6.35], [8.447, 5.785, 8.483], [2.76, 0.124, 5.609], [0.438, 2.083, 5.839], [7.621, 6.827, 9.405], [2.792, 8.955, 5.196], [1.55, 3.97, 12.158], [8.275, 8.3, 9.508], [10.052, 7.225, 12.954], [7.724, 6.134, 10.839], [7.649, 9.468, 11.894], [0.823, 3.657, 5.455], [3.792, 8.544, 10.786], [4.864, 5.253, 10.785], [6.211, 0.771, 9.819], [9.509, 10.464, 10.262], [10.375, 9.329, 14.982], [3.788, 9.513, 7.997], [1.086, 4.467, 7.905], [6.609, 2.054, 5.345], [2.963, 7.455, 6.027], [3.586, 7.132, 9.961], [4.731, 3.863, 5.719], [5.935, 3.057, 10.748], [4.702, 6.093, 9.395], [4.02, 1.155, 5.191], [1.696, 2.589, 11.358], [9.081, 5.857, 12.999], [6.896, 7.261, 13.114], [8.201, 5.135, 7.026], [9.337, 1.757, 5.596], [6.716, 5.608, 6.457], [0.265, 1.775, 11.674], [8.079, 3.522, 7.054], [2.84, 0.066, 7.229], [6.01, 0.874, 8.219], [6.064, 6.919, 9.028], [5.057, 2.26, 5.877], [9.622, 5.495, 6.256], [9.553, 1.563, 10.615], [6.54, 1.624, 11.161], [3.342, 8.028, 7.504], [1.396, 0.926, 5.149], [5.08, 5.308, 6.444], [1.137, 5.086, 16.795], [7.572, 5.977, 12.395], [7.493, 1.018, 7.54], [0.623, 4.707, 15.307], [4.518, 3.535, 12.988], [1.676, 6.366, 6.044], [0.99, 6.688, 13.236], [6.342, 8.755, 12.582], [9.875, 2.639, 9.42], [4.261, 6.503, 5.646], [3.528, 9.634, 9.604], [8.146, 1.886, 11.327], [0.707, 5.04, 6.393], [8.825, 9.107, 10.814], [0.707, 1.94, 7.421], [2.848, 1.597, 11.865], [5.08, 1.998, 7.49], [5.889, 1.179, 12.56], [9.189, 4.692, 22.312], [5.399, 4.66, 20.231], [6.256, 4.316, 17.056], [3.938, 2.105, 23.417], [7.438, 2.106, 23.419], [9.474, 0.127, 15.274], [5.687, 6.054, 23.792], [2.057, 8.675, 17.459], [3.55, 5.905, 14.202], [9.068, 7.5, 20.237], [2.305, 10.29, 20.189], [7.903, 0.968, 16.217], [0.434, 8.828, 22.036], [9.19, 3.25, 23.841], [3.937, 8.828, 22.033], [7.561, 3.347, 19.001], [2.23, 6.252, 16.702], [3.942, 6.106, 21.834], [7.897, 6.673, 17.799], [7.169, 9.384, 16.356], [7.432, 8.826, 22.034], [9.182, 9.94, 22.319], [7.436, 6.108, 21.834], [9.183, 0.806, 23.792], [0.015, 5.499, 17.967], [0.304, 6.796, 19.759], [5.685, 9.944, 22.322], [7.442, 3.578, 22.026], [2.187, 3.247, 23.835], [0.443, 0.077, 19.46], [9.012, 2.925, 16.605], [5.011, 9.575, 15.864], [5.755, 9.759, 20.222], [0.438, 6.108, 21.832], [5.69, 4.694, 22.31], [5.686, 0.809, 23.798], [0.434, 7.351, 23.422], [4.041, 9.684, 17.799], [3.936, 7.352, 23.422], [5.877, 1.021, 16.074], [9.182, 8.496, 23.846], [10.11, 1.987, 19.439], [0.529, 3.734, 19.384], [5.417, 7.252, 19.238], [8.166, 4.648, 17.575], [0.436, 2.104, 23.416], [2.186, 6.052, 23.788], [3.94, 3.576, 22.024], [2.186, 0.805, 23.789], [0.434, 0.857, 21.832], [9.052, 10.215, 20.252], [7.854, 1.503, 19.83], [7.432, 7.352, 23.423], [2.017, 4.835, 20.193], [5.396, 3.411, 18.712], [2.186, 9.939, 22.317], [5.355, 2.047, 14.317], [3.906, 6.12, 19.714], [3.973, 3.336, 15.491], [3.802, 2.019, 18.308], [3.969, 4.864, 18.158], [3.162, 8.612, 15.653], [3.944, 0.857, 21.835], [2.186, 8.495, 23.845], [4.198, 0.368, 19.478], [1.477, 0.243, 17.63], [7.433, 0.858, 21.835], [0.438, 3.577, 22.022], [5.683, 8.499, 23.851], [2.19, 4.691, 22.31], [9.186, 6.054, 23.79], [5.688, 3.252, 23.837], [1.486, 3.62, 17.524], [8.332, 5.26, 15.578], [5.797, 1.715, 19.779], [4.427, 5.554, 16.134], [2.501, 4.066, 13.929], [7.252, 8.148, 19.592], [2.544, 1.923, 16.574], [9.302, 3.591, 14.579], [7.909, 0.625, 18.13], [5.338, 8.532, 11.345], [2.359, 7.339, 19.163], [5.561, 7.399, 15.983], [9.595, 4.849, 20.105], [1.514, 2.206, 14.707], [1.065, 9.544, 13.917], [3.864, 0.631, 14.816], [0.416, 8.504, 16.242], [7.446, 2.372, 14.589], [2.58, 7.757, 13.836], [2.247, 0.597, 13.471], [0.373, 8.662, 18.834], [7.694, 7.459, 15.761]]}, "structure_after_r2SCAN": {"cell_angstrom": [10.5, 10.5, 29.0], "elements": "O O Si O O O O O O Si Si O Si Si Si O O O Si O O O Si O O O Si Si O O Si O O O Si O Si O O Si O O O O O Si O Si O Si Si O O Si Si Si O O O O O Si O O O O Si Si O O O O Hf O O Hf Hf O O Hf O O O Hf O O O O O O O O O Hf O O O Hf Hf O O Hf O Hf O O Hf O Hf O Hf O O O Hf O Hf Hf O O O O O Hf Hf O Hf Hf Hf Hf O O O O O O Hf O O O O Hf O O O O O Ce In Ce In Ce O O O O O O O O O O In In O Ce", "tags": "0111101110000010111110111110000101101110001000100110001101101110110101012112212111112221121122221122211112222121211112222211211211111122112222221111111111111111111111", "positions_angstrom": [[4.499, 5.243, 7.974], [1.934, 2.843, 9.734], [5.661, 4.179, 11.703], [6.164, 9.42, 13.873], [10.081, 8.071, 11.331], [5.368, 9.921, 7.803], [6.926, 4.734, 12.655], [9.823, 8.15, 13.976], [3.299, 8.982, 12.167], [0.792, 3.009, 8.624], [7.914, 2.068, 6.35], [8.447, 5.785, 8.483], [2.76, 0.124, 5.609], [0.438, 2.083, 5.839], [7.64, 6.9, 9.316], [2.792, 8.955, 5.196], [1.484, 3.858, 12.226], [8.355, 8.342, 9.337], [10.372, 7.228, 12.687], [7.719, 6.3, 10.786], [7.934, 9.454, 11.77], [0.823, 3.657, 5.455], [4.034, 8.596, 10.785], [4.998, 5.24, 10.711], [6.212, 0.782, 9.81], [9.699, 10.438, 10.034], [10.764, 9.292, 14.811], [3.788, 9.513, 7.997], [1.086, 4.467, 7.905], [6.609, 2.054, 5.345], [2.963, 7.455, 6.027], [3.715, 7.173, 10.025], [4.731, 3.863, 5.719], [6.285, 3.136, 10.671], [4.768, 6.12, 9.362], [4.02, 1.155, 5.191], [1.758, 2.538, 11.329], [9.368, 5.879, 12.735], [7.195, 7.31, 13.114], [8.201, 5.135, 7.026], [9.337, 1.757, 5.596], [6.716, 5.608, 6.457], [0.384, 1.648, 11.601], [8.079, 3.522, 7.054], [2.84, 0.066, 7.229], [6.01, 0.874, 8.219], [6.088, 6.978, 8.921], [5.057, 2.26, 5.877], [9.622, 5.495, 6.256], [9.679, 1.487, 10.534], [6.691, 1.635, 11.095], [3.342, 8.028, 7.504], [1.396, 0.926, 5.149], [5.08, 5.308, 6.444], [1.581, 5.102, 16.597], [7.798, 6.033, 12.323], [7.493, 1.018, 7.54], [1.035, 4.737, 15.112], [4.761, 3.514, 12.854], [1.676, 6.366, 6.044], [1.333, 6.717, 12.897], [6.642, 8.783, 12.499], [9.892, 2.662, 9.421], [4.261, 6.503, 5.646], [3.612, 9.645, 9.616], [8.296, 1.724, 11.293], [0.707, 5.04, 6.393], [9.028, 9.091, 10.615], [0.707, 1.94, 7.421], [3.028, 1.661, 11.729], [5.08, 1.998, 7.49], [6.036, 1.205, 12.486], [9.737, 4.761, 22.112], [5.916, 4.721, 20.018], [6.744, 4.374, 16.814], [4.485, 2.174, 23.218], [7.985, 2.175, 23.22], [9.798, 0.039, 15.094], [6.234, 6.123, 23.593], [2.501, 8.749, 17.312], [3.872, 5.895, 13.974], [9.575, 7.562, 20.067], [2.82, 10.36, 19.997], [8.35, 1.025, 16.042], [0.981, 8.897, 21.836], [9.738, 3.319, 23.642], [4.485, 8.897, 21.833], [8.085, 3.437, 18.768], [2.679, 6.253, 16.454], [4.489, 6.175, 21.634], [8.384, 6.715, 17.592], [7.546, 9.404, 16.364], [7.979, 8.896, 21.835], [9.73, 10.009, 22.119], [7.983, 6.177, 21.634], [9.73, 0.875, 23.592], [0.471, 5.522, 17.767], [0.796, 6.851, 19.587], [6.233, 10.013, 22.122], [7.989, 3.646, 21.826], [2.734, 3.316, 23.636], [0.94, 0.158, 19.298], [9.477, 2.963, 16.319], [5.432, 9.608, 15.788], [6.309, 9.867, 20.013], [0.985, 6.177, 21.633], [6.238, 4.763, 22.111], [6.234, 0.878, 23.599], [0.982, 7.42, 23.222], [4.477, 9.741, 17.674], [4.483, 7.421, 23.222], [6.335, 1.075, 15.976], [9.729, 8.565, 23.647], [10.625, 2.076, 19.275], [1.06, 3.808, 19.215], [5.956, 7.344, 19.113], [8.651, 4.698, 17.315], [0.983, 2.174, 23.216], [2.733, 6.121, 23.589], [4.487, 3.645, 21.824], [2.733, 0.874, 23.589], [0.981, 0.926, 21.633], [9.557, 10.29, 20.057], [8.374, 1.608, 19.646], [7.98, 7.421, 23.223], [2.57, 4.89, 19.997], [5.898, 3.489, 18.493], [2.733, 10.008, 22.117], [5.752, 2.112, 14.261], [4.441, 6.199, 19.522], [4.441, 3.392, 15.384], [4.28, 2.088, 18.156], [4.486, 4.964, 17.946], [3.578, 8.656, 15.513], [4.491, 0.926, 21.635], [2.733, 8.564, 23.645], [4.711, 0.463, 19.33], [1.914, 0.297, 17.45], [7.98, 0.927, 21.636], [0.985, 3.646, 21.822], [6.23, 8.568, 23.651], [2.737, 4.76, 22.111], [9.734, 6.123, 23.591], [6.236, 3.321, 23.637], [1.971, 3.662, 17.328], [8.787, 5.337, 15.317], [6.332, 1.808, 19.567], [4.847, 5.578, 15.898], [2.831, 4.041, 13.753], [7.806, 8.302, 19.34], [2.999, 1.927, 16.422], [9.746, 3.641, 14.302], [8.496, 0.734, 17.942], [5.606, 8.53, 11.283], [2.859, 7.371, 18.929], [5.974, 7.443, 15.825], [10.14, 4.93, 19.94], [1.986, 2.181, 14.568], [1.446, 9.567, 13.782], [4.284, 0.683, 14.78], [0.829, 8.484, 16.072], [7.86, 2.412, 14.384], [2.844, 7.722, 13.796], [2.778, 0.509, 13.331], [0.856, 8.734, 18.676], [8.112, 7.535, 15.606]]}, "run_times": ["melt and quench of 2 cells with the learned potential PET-MAD, 64 runs (166 atoms): 2,064 to 6,425 s each on 4 vCPUs (AMD EPYC, Intel Xeon).", "r²SCAN relaxation, 127 runs (166 atoms): 439 to 4,465 s each on 16 vCPUs (AMD EPYC, Intel Xeon).", "HSE06 single point, 4 runs (166 atoms): 802 to 1,595 s each on 16 vCPUs (AMD EPYC, Intel Xeon).", "r²SCAN relaxation, with no result as it passed its time limit: 21,604 s on 16 vCPUs (AMD EPYC)."]}